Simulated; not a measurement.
{"fragment": "Ir(MeCp)(chd)", "formula": "IrC12H15", "covered_by": "NH*, 14 in the cell, or 7.7 a nm²", "abbreviations": {"MeCp": "methylcyclopentadienyl, C6H7", "chd": "1,3-cyclohexadiene, C6H8"}, "face": "Ir(211)", "about": "Part of a network of reactions for the thermal atomic layer deposition of Ir on itself. The slab was cut from the crystal at rev-vdW-DF2's lattice (a = 3.859 Å), and is 8.5 Å thick, with its lowest 50% of atoms held. It has (111) terraces three atoms wide, between (100) steps. In rev-vdW-DF2's tests of this slab with Cl, CO and an adatom, a finer k-mesh than the energies' moved an energy of adsorption by up to 0.008 eV (0.4%), a wider cell (where the site was the same) by 0.009 eV (0.5%), and more held layers by 0.02 eV (1.2%), where the percentages are of those energies' mean size.", "method": "Plane-wave PAW DFT in our DFT code. rev-vdW-DF2 made the structures and vibrations, from starts that learned potentials proposed, and r²SCAN+rVV10, optB88-vdW and RPBE are single points on those structures. optB88-vdW is close kin to rev-vdW-DF2, so their agreement shows little. RPBE has no dispersion, so it binds large fragments too weakly, to the slab and to each other. A star marks what is adsorbed. Energies are electronic, with no zero-point energy unless they say so. PET-MAD ran with D3 dispersion. The slab is Ir120, with its lowest 60 atoms held, in a cell of 1.82 nm² by 30 Å, with a dipole correction. Its k-mesh is 2×2 shifted for structures and 2×2 shifted for energies, which are extrapolated from a Gaussian smearing of 0.2 eV. Each energy had a search for lower electronic states. rev-vdW-DF2's also tested for a magnet, and the other methods have spin only where it found one. In a bond or a structure the slab's atoms are marked (s) and the layer's (l), and z is from the slab's highest atom under the layer alone. Atoms count as bonded within 1.22 times the sum of their covalent radii plus 0.1 Å, and hollows of different stacking aren't told apart. Wavenumbers are with the slab held still, so by the reduced mass the stretch of a bond to one of its atoms is too low, by up to about half where that atom is much the lighter. The layer is held still too, so the stretch of a heavy atom's bond to one of its light atoms can be several times too low. The layer's copies are spectators, and whatever the equation names is added to them. Every structure has that same count, which stay whole on the slab but are arranged anew, and its energy is taken against the layer alone, as its own search arranged it, which needn't be the lowest way. What is added can squeeze the spectators into the rest of a small cell, which can cost more than on a wide face at this coverage. Only a metal atom that is added, bare or in a complex, may bond to spectators, and not if one of its ligands is their like. Any other bond to one counts as another species, and so as another step. Whether such a layer would form, or last at a process's temperature, isn't tested here.", "the_layer_alone_in_rev-vdW-DF2": {"copies_by_their_bonds": {"N to 2 Ir": 7, "N to 3 Ir": 7}}, "known_errors": ["Against 9 binding energies of H, O and small molecules on Ru, Rh and Ir, derived from measurements, the mean absolute error was 0.33 eV (29% of the mean size) in rev-vdW-DF2, 0.49 (43%) in r²SCAN+rVV10, 0.33 (29%) in optB88-vdW and 0.29 (25%) in RPBE. In rev-vdW-DF2, all of them were too strong. RPBE's error is mostly that of NH₃ and two alkanes, which it binds too weakly or not at all. In rev-vdW-DF2, 7 differences between them of over 0.2 eV (0.61 on average) were 25% off, and 100% had the right sign. So rev-vdW-DF2 missed our pass mark (0.2 eV and 25%, with differences under 50% off and 85% right in sign). Trends between faces are barely tested. No measured case had a halogen, a precursor or a large ligand, or was on Mo or a compound.", "In all 26 whole reactions that were checked against tabulated enthalpies (of metal halides, carbonyls and RuO₄), all four methods put the way from the gaseous precursor to the film too far uphill, by a mean 1.6 to 1.9 eV a molecule (47% to 57% of the mean size). Their spread doesn't show this error, and how it's shared among the steps is unknown.", "That check is of clean faces. Among spectators only two values were checked, water's binding among O on Ru and CO's barrier to burning among O on Rh (with 0.44 of a layer, against the measured 0.5), and the mean absolute error was 0.18 eV (20% of the mean size) in rev-vdW-DF2, 0.33 (37%) in r²SCAN+rVV10, 0.18 (21%) in optB88-vdW and 0.27 (30%) in RPBE. These are too few for a pass.", "A lower arrangement may exist. A fragment that is no step's reactant has seldom had such a start.", "Of 161 random states and tops on covered faces, a search twice as long from another seed found one lower by over 0.1 eV for 29 (18%), by 1.12 eV at most, and only a higher one for 25. It found one for 1 of the 2 that had none.", "In 14 random cases with no spin in the narrower cells, VASP's r²SCAN+rVV10 gave the saddles' heights over their two ends within 0.008 eV of this program's on average (1.0% of their mean size), and 0.04 eV at worst."], "search": "The learned potential PET-MAD relaxed 56 starts, and then 88 changes to the lowest. The starts brought the free molecule down onto the layer or into a hole in it, or took its poses from the clean face, so a lower form may lie behind a barrier. Some were set aside, as two spectators came within bonding distance (8 starts). Another learned potential relaxed the lowest again. DFT relaxed 5 of the proposed structures.", "reaction": "Ir(MeCp)(chd)(g) → Ir(MeCp)(chd)*", "its_energy_eV": {"covered": {"rev-vdW-DF2": -1.8, "r²SCAN+rVV10": -2.34, "optB88-vdW": -1.82, "RPBE": 1.32, "range": "3.66 eV, 201% of their mean size (0.54 eV without RPBE)", "signs": "differ, but only by RPBE's"}, "clean": {"rev-vdW-DF2": -4.9, "r²SCAN+rVV10": -5.58, "optB88-vdW": -4.77, "RPBE": -1.95}}, "rise_from_the_clean_face_eV": {"rev-vdW-DF2": 3.11, "r²SCAN+rVV10": 3.24, "optB88-vdW": 2.95, "RPBE": 3.27, "range": "0.32 eV, 10% of their mean size (0.29 eV without RPBE)", "signs": "agree"}, "entrance": {"about": "A rough estimate of what it costs to get through the layer. PET-MAD pressed the molecule through the layer onto the slab and lifted it off in several ways, and DFT relaxed only the highest point of the lowest one or two, with the height of its centre held and springs that keep its bonds from stretching far, which can raise it. A point whose layer then moved by over 0.8 Å is passed over, so the easiest way in may be lower. It lay 2.6 Å from the slab. That is no saddle, it includes any rearranging of the layer, and the factor has no entropy. In rev-vdW-DF2 it takes 3.4 eV/Å to hold it there, so it's on a steep slope, and the top lies elsewhere. The layer moved by up to 0.3 Å in that relaxation, so a point further in may lie higher.", "above_the_free_molecule_eV": {"r²SCAN+rVV10": 0.36, "RPBE": 3.07, "signs": "agree"}, "°C": [200, 300, 400], "log10_Boltzmann_factor": {"rev-vdW-DF2": [-9.1, -7.5, -6.4], "r²SCAN+rVV10": [-3.9, -3.2, -2.7], "optB88-vdW": [-9.2, -7.6, -6.5], "RPBE": [-32.7, -27.0, -23.0], "range": [28.8, 23.8, 20.3], "range_without_RPBE": [5.3, 4.4, 3.8]}}, "in_rev-vdW-DF2": {"bonded": "Ir to 3 Ir; C to 1 Ir (×4)", "bonded_on_the_clean_face": "Ir to 5 Ir; C to 1 Ir (×7)", "bonds_to_the_slab_Å": {"Ir1–Ir(s)": [2.56, 2.68, 2.92], "C6–Ir(s)": [2.17], "C9–Ir(s)": [2.22], "C11–Ir(s)": [2.13], "C13–Ir(s)": [2.27]}, "own_bonds_Å": {"C2–C6": 1.51, "Ir1–C7": 2.14, "C6–C7": 1.52, "C7–C9": 1.51, "C9–C11": 1.44, "C6–C13": 1.49, "C11–C13": 1.43, "Ir1–C15": 2.17, "Ir1–C17": 2.15, "C15–C17": 1.43, "Ir1–C19": 2.19, "C17–C19": 1.44, "C19–C21": 1.52, "C21–C24": 1.54, "Ir1–C27": 2.17, "C15–C27": 1.44, "C24–C27": 1.51}, "bader_charge_e": -0.0, "bader_charges_e": {"Ir1": 0.38, "C2": 0.02, "C6": -0.06, "C7": -0.07, "C9": -0.08, "C11": -0.1, "C13": -0.09, "C15": -0.11, "C17": -0.1, "C19": -0.07, "C21": 0.05, "C24": 0.06, "C27": -0.07}, "work_function_eV": {"the_layer_alone": 3.64, "with_it": 3.5}, "wavenumbers_cm-1": "49 70 84 105 124 127 137 146 210 213 248 271 276 315 335 348 356 365 411 446 524 557 582 596 618 680 749 776 797 811 830 839 843 859 864 891 893 908 916 973 988 991 1000 1006 1020 1033 1054 1060 1092 1114 1120 1155 1177 1196 1215 1240 1268 1290 1309 1326 1335 1348 1369 1396 1407 1419 1436 1442 1453 2873 2907 2921 2935 2953 2960 2969 3004 3026 3032 3060 3076 3078 3080 3109", "to_the_nearest_spectators_Å": ["H28–H(l) 2.05", "H5–H(l) 2.27", "H20–H(l) 2.49"], "structure_Å": "Ir1 0.00 0.00 1.61; C2 3.63 0.77 2.31; H3 2.94 1.60 2.46; H4 4.03 0.46 3.30; H5 4.48 1.11 1.70; C6 2.94 -0.41 1.66; C7 1.73 -1.01 2.35; H8 1.76 -0.83 3.44; C9 1.86 -2.49 2.07; H10 1.14 -3.22 2.45; C11 3.26 -2.79 1.90; H12 3.80 -3.71 2.14; C13 3.82 -1.58 1.37; H14 4.87 -1.46 1.10; C15 -1.97 0.03 2.50; H16 -2.86 0.01 1.85; C17 -1.27 1.23 2.82; H18 -1.58 2.22 2.47; C19 -0.04 1.02 3.54; H20 0.63 1.88 3.64; C21 -0.07 0.07 4.73; H22 0.94 -0.09 5.12; H23 -0.64 0.55 5.54; C24 -0.72 -1.27 4.32; H25 0.02 -2.08 4.35; H26 -1.53 -1.55 5.01; C27 -1.28 -1.17 2.91; H28 -1.69 -2.09 2.49; Ir(s) -0.67 0.88 -0.84; Ir(s) -0.11 -1.69 -0.77; Ir(s) 1.85 0.01 -0.17; Ir(s) 2.44 -2.68 -0.06; H(l) -1.34 -3.44 0.98; H(l) 4.14 3.25 1.01; H(l) 1.25 3.85 2.24"}, "notes": ["Ir(MeCp)(chd)* is bound differently on the clean face (Ir to 5 Ir; C to 1 Ir (×7)), so the two faces' values are of unlike states."], "doubts": ["Some of these results are doubtful; see the notes after them."], "notes_on_the_results": {"doubts": ["Ir(MeCp)(chd)* has a ring that lies on the surface, and holds its Ir by only one carbon, so it's well on the way to splitting.", "Ir(MeCp)(chd)* on the clean face has a ring that lies on the slab, and holds its Ir by only one carbon, so it's well on the way to splitting.", "In rev-vdW-DF2 1 of 4 starts of Ir(MeCp)(chd)* on the clean face didn't stay as they were. The lowest of those became Ir(chd)* + (MeCp)*, 0.50 eV above the given state, which may be short-lived."]}, "run_times": ["a search for a fragment's layers with the learned potential PET-MAD (200 atoms): 4,865 s on 16 vCPUs (AMD EPYC).", "anneals by molecular dynamics, and relaxations with a learned potential, and not DFT (148 atoms): 34 s on one shared H100.", "relaxations with a learned potential, and not DFT, 2 runs (148 to 176 atoms): 1 to 2 s each on one shared H100.", "rev-vdW-DF2 relaxation of a slab in our DFT code, 9 runs (148 to 176 atoms): 391 to 2,027 s each on 16 vCPUs (AMD EPYC, Intel Xeon).", "rev-vdW-DF2 single point on a slab in our DFT code, with a search for lower electronic states, 6 runs (148 to 176 atoms): 142 to 1,138 s each on 16 vCPUs (AMD EPYC, Intel Xeon).", "a search for a fragment's poses with the learned potential PET-MAD (148 atoms): 3,500 s on 16 vCPUs (Intel Xeon).", "a search for a fragment's poses among spectators with the learned potential PET-MAD (176 atoms): 2,451 s on 16 vCPUs (AMD EPYC).", "r²SCAN+rVV10 single point on a slab in our DFT code, with a search for lower electronic states, 4 runs (148 to 176 atoms): 290 to 586 s each on 16 vCPUs (AMD EPYC, Intel Xeon).", "optB88-vdW single point on a slab in our DFT code, with a search for lower electronic states, 4 runs (148 to 176 atoms): 103 to 487 s each on 16 vCPUs (AMD EPYC, Intel Xeon).", "RPBE single point on a slab in our DFT code, with a search for lower electronic states, 4 runs (148 to 176 atoms): 74 to 202 s each on 16 vCPUs (AMD EPYC, Intel Xeon).", "a run of our DFT code that needed more memory (176 atoms): 1,125 s on 16 vCPUs (AMD EPYC).", "rev-vdW-DF2 single point on a slab in our DFT code, with a search for lower electronic states (176 atoms): 489 s on 32 vCPUs (Intel Xeon).", "rev-vdW-DF2 force constants of an adsorbate by finite differences in our DFT code, 5 runs (176 atoms): 2,116 to 4,227 s each on 16 vCPUs (AMD EPYC, Intel Xeon).", "rev-vdW-DF2 relaxation with a molecule's height held in our DFT code, with the learned potential PET-MAD choosing the steps, 2 runs (176 atoms): 1,430 to 2,318 s each on 16 vCPUs (Intel Xeon)."]}